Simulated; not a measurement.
{"formula": "Pr3Si2S8I", "space_group": "C2/c", "property": "lattice thermal conductivity", "of": {"temperature_K": 300}, "method": {"name": "the phonons' Boltzmann equation with three-phonon, four-phonon and isotope scattering, and wave-like tunnelling between branches, on forces from r²SCAN", "program": "Our DFT code, phono3py 4.13 and FourPhonon 1.3, with our own scripts for the force constants", "known_error": "In our test of r²SCAN near 300 K on 44 crystals that are bonded in three dimensions, it lay typically 13% above single crystals' measured values and 50% above polycrystals', and one in ten was off by a factor of 2."}, "notes": ["The conductivity is a mean over directions, for the perfect lattice as it is at 0 K, whether or not that survives to this temperature.", "The force constants were fitted to the forces in 70 randomly displaced supercells, with Born charges found by perturbation theory in our DFT code with r²SCAN.", "The strongest bonds set the cubic forces' share, which says little of a loosely held atom.", "The carriers' medians are weighted by the heat that each mode carries, and that of the free path needn't be the product of the other two. These medians follow whichever modes still carry the heat, so more scattering can raise them.", "Branches are counted from the lowest at each wavevector.", "The phonons' mesh has 210 wavevectors, and a listed mode's share of the heat is that of all its equivalent wavevectors together. The modes nearest Γ also stand for the longer waves that the mesh misses, so their shares, and those of the lowest frequencies, depend on the mesh.", "Tunnelling between branches is in the conductivity, and is left out of the shares of the heat and of the medians.", "The 4f levels of Pr, which scatter phonons and hold heat in a real crystal, are left out.", "An element's sites are numbered in the order in which the structure lists them.", "Wavevectors q are in the reciprocal axes of the conventional cell.", "Our tests of these vibrations against measurement had no crystal with a partly filled 4f shell in the core.", "The values leave out spin–orbit coupling.", "The remaining notes are on the crystal's structure and ground state.", "Pr is calculated as trivalent, with its 4f electrons held in the core, so their moment and levels are left out. Its PAW file is pslibrary's, regenerated with an added f projector that was set by agreement with VASP.", "The gap in r²SCAN is usually too narrow, but the 4f levels that are left out, above all Pr's and Tb's, can really lie inside a wide gap, and make the real one narrower still.", "The ground state's values with spin–orbit coupling are our DFT code's without it, plus the changes that VASP finds in r²SCAN, since our DFT code can't add it with our PAW files that hold 4f electrons in the core."], "structure": {"cell": {"a": 16.066, "b": 7.902, "c": 10.925, "beta": 97.8}, "sites": [["Pr", "4e", 0, 0.0963, 0.25], ["Pr", "8f", 0.1981, 0.3778, 0.6818], ["Si", "8f", 0.16, 0.0367, 0.0298], ["S", "8f", 0.0688, 0.1524, 0.5441], ["S", "8f", 0.1455, 0.2435, 0.1471], ["S", "8f", 0.1498, 0.0991, 0.8404], ["S", "8f", 0.2189, 0.4309, 0.4149], ["I", "4e", 0, 0.5129, 0.25]], "relaxed_in": "r²SCAN", "starting_structure": "a measured one from the Crystallography Open Database"}, "values": {"conductivity_W_per_m_K": 1.1, "conductivity_by_axis_W_per_m_K": {"a": 0.96, "b": 1.1, "c": 1.1}, "principal_conductivities_W_per_m_K": [0.9, 1.1, 1.2], "isotopically_pure_conductivity_W_per_m_K": 1.1, "conductivity_in_100_nm_grains_W_per_m_K": 0.85, "conductivity_by_axis_within_one_100_nm_grain_W_per_m_K": {"a": 0.77, "b": 0.85, "c": 0.94}, "frequency_below_which_heat_is_carried_in_100_nm_grains_cm-1": {"50%": 40, "90%": 149}, "percent_of_heat_by_the_lowest_three_branches_in_100_nm_grains": 53, "lattice_thermal_diffusivity_mm2_per_s": 0.71, "isochoric_heat_capacity_MJ_per_m3_K": 1.49, "heat_carriers": {"median_free_path_nm": 22, "median_speed_km_per_s": 2.2, "median_lifetime_ps": 10, "percent_of_heat_capacity_that_carries_half_the_heat": 0.5}, "frequency_below_which_heat_is_carried_cm-1": {"50%": 33, "90%": 114}, "percent_of_heat_by_frequency_cm-1": {"0 to 20": 15, "20 to 40": 45, "40 to 60": 17, "60 to 80": 6, "80 to 100": 5, "100 to 120": 3, "120 to 140": 1, "140 to 160": 1, "160 to 180": 1, "180 to 200": 1, "over 200": 5}, "percent_of_heat_by_branch": {"1": 17, "2": 25, "3": 21, "4": 4, "5": 6, "6": 4, "7 to 84": 23}, "modes_that_carry_the_most_heat": [{"branch": 3, "at": "q = (0, 1/7, 0)", "equivalent_wavevectors": 2, "frequency_cm-1": 26, "speed_km_per_s": 4.2, "lifetime_ps": 25, "percent_of_heat": 5.1}, {"branch": 2, "at": "q = (0, 0, 1/5)", "equivalent_wavevectors": 2, "frequency_cm-1": 17, "speed_km_per_s": 2.7, "lifetime_ps": 54, "percent_of_heat": 4.6}, {"branch": 3, "at": "q = (1/3, 0, 0)", "equivalent_wavevectors": 2, "frequency_cm-1": 30, "speed_km_per_s": 4.1, "lifetime_ps": 18, "percent_of_heat": 4.1}, {"branch": 1, "at": "q = (0, 1/7, 0)", "equivalent_wavevectors": 2, "frequency_cm-1": 16, "speed_km_per_s": 2.5, "lifetime_ps": 45, "percent_of_heat": 3.2}, {"branch": 2, "at": "q = (0, 1/7, 1/5)", "equivalent_wavevectors": 4, "frequency_cm-1": 21, "speed_km_per_s": 2.5, "lifetime_ps": 20, "percent_of_heat": 2.5}, {"branch": 2, "at": "q = (0, 1/7, 0)", "equivalent_wavevectors": 2, "frequency_cm-1": 17, "speed_km_per_s": 2.7, "lifetime_ps": 29, "percent_of_heat": 2.4}, {"branch": 3, "at": "q = (0, 0, 1/5)", "equivalent_wavevectors": 2, "frequency_cm-1": 28, "speed_km_per_s": 3.8, "lifetime_ps": 14, "percent_of_heat": 2.4}, {"branch": 2, "at": "q = (1/3, 1/7, 0)", "equivalent_wavevectors": 4, "frequency_cm-1": 21, "speed_km_per_s": 2.3, "lifetime_ps": 19, "percent_of_heat": 2.2}], "heat_capacity_weighted_anharmonic_linewidth_percent_of_frequency": 2.4, "cubic_forces_at_classical_thermal_displacements_percent_of_harmonic": 16, "four_phonon_percent_of_heat_carrying_phonons_scattering": 10, "tunnelling_percent_of_conductivity": 18}, "ground_state": {"method": "r²SCAN", "program": "our DFT code", "energy_above_hull_meV_per_atom": 0, "magnetic_order_without_4f_moments": "none"}, "notes_on_the_results": {"notes": ["The direction of the lowest principal value lies 18° from the normal to b and c.", "The conductivity would be 10% higher without four-phonon scattering, and unchanged in the relaxation-time approximation.", "Our own correction for the longest sound waves, which phono3py's mesh samples poorly, gives 15% of the conductivity.", "The grains' walls are taken to scatter every phonon. The conductivity in grains includes 0.20 W/(m K) of tunnelling, which was calculated again with the walls' scattering added to the modes' widths. The values by axis within one grain include tunnelling.", "Tunnelling isn't calculated again for the mean values without four-phonon scattering and with one isotope of each element, but is held at 0.20 W/(m K).", "By the fitted force constants, the lowest optical mode at Γ is 40 cm⁻¹, moving the atoms mostly along c, with 98% of its kinetic energy on I; and the lowest mode of the waves that double the cell, at the zone-boundary point q = (1, 0, 0), is 31 cm⁻¹, moving the atoms mostly along c, with 53% of its kinetic energy on Pr (47% on Pr2) and 38% on S (10% on S1). Under 40 cm⁻¹ the fit can be off by tens of cm⁻¹, and can hide a weak instability. A mode can be low because its atoms are heavy, so these shares needn't show which atom is held most loosely.", "A separate calculation of its harmonic spectrum, by frozen waves, found no imaginary mode at its own wavevectors."]}, "run_times": {"this_property": ["Drawing of randomly displaced supercells: 2 s on 4 vCPUs (AMD EPYC).", "Our DFT code, r²SCAN single point, 72 runs: from 11 s (84 atoms, 2 k-points) to 54 s (140 atoms, 4 k-points) on 16 vCPUs, summing to 27 min.", "Our DFT code, r²SCAN single point, 2 runs (84 atoms, 1 k-point): 26 to 28 s each on 4 vCPUs (AMD EPYC).", "Our DFT code, r²SCAN DFPT permittivity and Born charges with their ground state (28 atoms, 18 k-points, 144-point k-mesh for the field's response in a reduced basis): 12 min on 16 vCPUs (AMD EPYC).", "phono3py and FourPhonon, phonon Boltzmann transport with three-phonon scattering and randomly sampled four-phonon processes, after a fit of force constants to given forces (28 atoms, 210 three-phonon q-points): 11 min on 16 vCPUs (AMD EPYC).", "Together these used 13 vCPU-hours."]}}